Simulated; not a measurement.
{"formula": "ScPt2Au", "space_group": "I-4m2", "property": "Bader charges", "method": {"name": "r²SCAN, with Bader's analysis of the density", "program": "our DFT code", "known_error": "In our tests on over 100 crystals, our DFT code's and VASP's mean charges of an element differed by 0.01 e in the median, and by about 0.3 e at most, in perchlorates, where our DFT code's match a calculation with all the electrons."}, "notes": ["A Bader charge is not an oxidation state: in a salt it's usually smaller, and in an alloy it also counts how the atoms share the space.", "Our own script averages the atoms' charges, and gives any maximum of the density on a bond between two like atoms of a non-metal or metalloid to those atoms.", "Electrons between the atoms, as in an electride, count as an atom's unless the density has a maximum there.", "The values leave out spin–orbit coupling."], "caution": "The crystal's structure or ground state is in some doubt; see the notes after the results.", "values": {"mean_charges_e": {"Sc": 1.72, "Pt": -0.64, "Au": -0.45}, "mean_basin_volumes_Å3": {"Sc": 9.5, "Pt": 19.1, "Au": 18.4}}, "structure": {"cell": {"a": 3.979, "c": 8.338}, "sites": [["Sc", "2a", 0, 0, 0], ["Pt", "2b", 0, 0, 0.5], ["Pt", "2c", 0, 0.5, 0.25], ["Au", "2d", 0, 0.5, 0.75]], "relaxed_in": "r²SCAN", "starting_structure": "a calculated one from the Alexandria database"}, "ground_state": {"method": "r²SCAN", "program": "our DFT code", "energy_above_hull_meV_per_atom": 80, "magnetic_order": "none"}, "notes_on_the_results": {"notes": ["The remaining notes are on the crystal's structure and ground state.", "Another structure of this formula, one from Alexandria in space group P4/mmm, lies 74 meV per atom below the crystal."]}, "run_times": {"this_property": ["Our DFT code, r²SCAN single point with Bader charges (4 atoms, 3,200 k-points): 17 s on 4 vCPUs (AMD EPYC)."]}}